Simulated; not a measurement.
{"formula": "TiAg4Zn5", "space_group": "P4/mmm", "property": "electric field gradients and quadrupole couplings", "method": {"name": "r²SCAN", "program": "dft", "known_error": "In our tests on 74 crystals, none a known magnet or with a U, 83 quadrupole couplings lay typically 10% from the measured ones, but small ones can be far off, and in four salts with nearly degenerate d orbitals Fe's Mössbauer splittings were mostly 1.6 to 3 times too large."}, "notes": ["The gradients are for atoms at rest. Vzz is the tensor's principal value of largest size. A coupling is the size of eQVzz/h, for the isotope's tabulated quadrupole moment Q (Stone, IAEA, INDC(NDS)-0833, 2021). A site's number counts its element's sites in the structure's order.", "The gradients are those of the magnetic state, whose order, uneven filling of the orbitals or slight distortion can give a site a gradient or an asymmetry that the structure's symmetry forbids. Where it makes a site's atoms differ, the largest is given. An NQR line leaves out the hyperfine field of that order, which would split it.", "The remaining notes are on the crystal's structure and ground state.", "r²SCAN can give a metal moments that are too large, or that the real one lacks, and can choose the wrong order."], "caution": "Some of these results are doubtful; see the notes after them.", "structure": {"cell": {"a": 2.898, "c": 18.485}, "sites": [["Ti", "1a", 0, 0, 0], ["Ag", "2g", 0, 0, 0.201], ["Ag", "2g", 0, 0, 0.4003], ["Zn", "1d", 0.5, 0.5, 0.5], ["Zn", "2h", 0.5, 0.5, 0.1013], ["Zn", "2h", 0.5, 0.5, 0.3003]], "relaxed_in": "r²SCAN", "starting_structure": "a calculated one from the Alexandria database"}, "values": {"sites": {"Ti": {"Vzz_1e21_V_per_m2": 1.57, "asymmetry": 0.0, "isotope": "49Ti", "quadrupole_coupling_size_MHz": 9.39, "highest_NQR_line_MHz": 2.01}, "Ag1": {"Vzz_1e21_V_per_m2": 2.13, "asymmetry": 0.0}, "Ag2": {"Vzz_1e21_V_per_m2": 2.46, "asymmetry": 0.0}, "Zn1": {"Vzz_1e21_V_per_m2": -0.5, "asymmetry": 0.0, "Vzz_axis": "along c", "isotope": "67Zn", "quadrupole_coupling_size_MHz": 1.46, "highest_NQR_line_MHz": 0.438}, "Zn2": {"Vzz_1e21_V_per_m2": -1.11, "asymmetry": 0.0, "Vzz_axis": "along c", "isotope": "67Zn", "quadrupole_coupling_size_MHz": 3.28, "highest_NQR_line_MHz": 0.985}, "Zn3": {"Vzz_1e21_V_per_m2": -0.47, "asymmetry": 0.0, "Vzz_axis": "along c", "isotope": "67Zn", "quadrupole_coupling_size_MHz": 1.4, "highest_NQR_line_MHz": 0.419}}}, "ground_state": {"method": "r²SCAN", "program": "dft", "energy_above_hull_meV_per_atom": 40, "magnetic_order": "ferromagnetic", "kind_of_order_is_decided_in_this_method": false}, "notes_on_the_results": {"notes": ["At Zn1, a coarser mesh of k-points changes the gradient by 24%.", "At Zn3, a coarser mesh of k-points changes the gradient by 7%.", "At Ti, Ag1 and Ag2, a coarser mesh of k-points may change the gradient by up to a quarter, or by 0.04 × 10²¹ V/m² where it is small.", "The remaining notes are on the crystal's structure and ground state.", "The magnetic order is undecided, since the lowest states are too close to rank with confidence."]}, "run_times": {"this_property": ["r²SCAN single point with electric field gradients, 3 runs (10 atoms, spin-polarised): from 63 s (1,296 k-points) to 82 s (2,400 k-points) on 16 vCPUs (AMD EPYC), summing to 3.6 min."]}}